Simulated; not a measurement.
{"material": "amorphous Al₂SiO₅", "defect": "Y in place of Al", "method": "These results are calculated by density functional theory, in the hybrid HSE06 unless a key names another functional. The film is modelled by 6 periodic cells, with no surface, which were chosen from 8 for a low energy, a wide gap and few dangling bonds. First the learned potential PET-MAD-S 1.6 quenched them from the melt at about 70 K/ps, with springs to keep hot anions from pairing. r²SCAN then aged each by keeping whichever of over 100 local disturbances lowered it, and r²SCAN+rVV10 relaxed it to zero stress. Plain r²SCAN then relaxed its atoms once more. Each site is a random Al atom of a cell. The film only relaxes about the defect, and isn't melted or annealed with it, so an impurity that was there during growth may be bonded otherwise. Our plane-wave PAW DFT code relaxed each charge at fixed volume and spin, first in r²SCAN (500 eV) from distorted starts and from the neighbouring charges' structures, and then in HSE06 (450 eV) from the best of those, at the k-point (¼, ¼, ¼), with Γ too for the band edges. Spin–orbit coupling and zero-point motion are left out. Charged cells have Kumagai and Oba's correction, and vertical levels that of Gake et al., both in our own code, with the film's dielectric constants from perturbation theory in r²SCAN, at Γ in one to three of its cells.", "known_error": "In our tests, mostly on vacancies, H and main-group guests in oxides and nitrides, a site's thermodynamic level in HSE06 moved by 0.05 eV in VASP at the same structures (root mean square), by 0.2 in a cell four times as large, and by 0.2 with 60% more starts, which moved a mean of six sites by 0.1. Most hardly moved, and a few by 1 eV or more. Those starts moved HSE06's vertical levels by 0.4 eV, and formation energies in both HSE06 and r²SCAN by 0.2, apart from two sites in Si₃N₄. Where we compared them, HSE06's gaps of such cells lay from about 1.5 eV under measured ones (SiO₂ and AlN) to about 1 over (Nb₂O₅), so whether a level near an edge is in a real film's gap isn't settled.", "check_against_measurements": "In HSE06, eleven vertical levels in amorphous oxides were 0.9 eV from measured absorption, photoemission and detrapping energies (root mean square), which misses our bar of 0.6, though an absorption also has the attraction that these leave out. The error in a change was 1.2 eV, against 2.1 for predicting none. HSE06's thermodynamic levels in two silicate glasses failed against redox potentials in melts: under 80% of pairs were in order, and changes were worse than predicting none. A melt compensates each charge and these cells don't, and the errors follow the defect's charge, by about 1 eV for each unit.", "warnings": ["Some of these results are doubtful; see the notes after them."], "definitions": "A level is the Fermi level at which two relaxed charges are equal in energy, whatever barrier lies between them. A vertical level keeps the atoms of its first charge, and has no attraction between electron and hole. Each method's edges are its own highest filled and lowest empty levels of the same cell with nothing added. They can be tail states, and they and the film's own traps can lie on the miscoordinated atoms that a fast quench leaves. U is the level at which a charge gains an electron less that at which it loses one. It is given only at sites where every carrier is on or beside the defect, and the spin on the Y changes in both steps with no bond between anions made or broken, so its mean needn't be the difference of the mean levels. A carrier counts as spread if under about half of it lies in a sphere of 15 atoms' volume. So small a cell can't hold a shallow, hydrogen-like state. A state with no unpaired electron is spin-restricted. Each method has its own state of each charge, which is the lowest that it found, except that one with a spread carrier has to be 0.7 eV lower to count, and one with a carrier trapped elsewhere 0.5 eV. Charges that weren't tried can be lower, as the film itself can trap further carriers. A bond is any contact within 0.45 Å of the covalent radii's sum that no third atom bridges at over 80°. Formation energies have the Fermi level at the method's own valence edge, and exchange atoms with hcp Y and fcc Al. They leave out what the glass itself gained, where undoing the defect shows a gain. If the Y held all the change, its formal valence would be the charge plus 3. An atom's spin or share is that in its Voronoi cell.", "charges_tried": ["+1", "0", "−1"], "site": "4 of 6", "place_angstrom": [5.88, 5.99, 9.34], "bonds_of_the_Al_that_was_there_in_r2scan": "O at 1.68, O at 1.75, O at 1.78, O at 1.81 Å", "the_host_cells_atoms_by_number_of_bonds_in_r2scan": {"Al": {"4": 18, "5": 10}, "O": {"2": 32, "3": 38}, "Si": {"4": 14}}, "structure_before_relaxing_made_from_the_r2scan_host": {"lattice_angstrom": [[10.926, -0.213, -0.21], [-0.213, 11.129, -0.059], [-0.21, -0.06, 11.373]], "positions_angstrom": {"Al1": [10.0, 1.47, 10.23], "Al2": [3.69, 10.87, 7.32], "Al3": [9.95, 1.62, 2.02], "Al4": [9.82, 5.96, 1.42], "Al5": [1.77, 3.12, 2.97], "Al6": [2.98, 7.51, 5.76], "Al7": [1.18, 3.18, 8.48], "Al8": [6.6, 6.09, 1.2], "Al9": [0.77, 9.32, 4.86], "Al10": [3.62, 2.87, 5.67], "Al11": [2.98, 0.71, 4.6], "Al12": [1.22, 1.07, 0.78], "Al13": [10.4, 7.32, 9.22], "Al14": [5.35, 3.77, 0.96], "Al15": [4.93, 5.33, 3.99], "Al16": [-0.33, 4.64, 10.4], "Al17": [6.81, 1.08, 1.18], "Al18": [8.68, 5.69, 7.91], "Al19": [7.74, 8.17, 2.34], "Al20": [1.74, 6.27, 3.67], "Al21": [2.37, 0.58, 9.77], "Al22": [8.44, 3.48, 0.31], "Al23": [7.26, 8.4, 8.08], "Al24": [7.61, 3.24, 8.7], "Al25": [5.52, 8.25, 11.41], "Al26": [3.51, 3.66, 9.93], "Al27": [5.66, 2.2, 3.63], "O28": [5.34, 9.38, 4.23], "O29": [8.39, 2.62, 10.13], "O30": [2.82, 9.08, 6.75], "O31": [9.15, 1.38, 6.06], "O32": [2.52, 2.31, 9.28], "O33": [1.54, 7.72, 4.74], "O34": [0.38, 2.98, 6.96], "O35": [2.25, 2.08, 1.72], "O36": [2.45, 2.41, 4.42], "O37": [8.39, 6.2, 6.28], "O38": [10.24, 5.56, 8.85], "O39": [7.21, 1.9, 4.26], "O40": [5.42, 5.12, 2.27], "O41": [2.62, 6.77, 0.73], "O42": [5.22, 10.34, 6.67], "O43": [9.47, 3.7, 5.05], "O44": [3.12, 6.6, 7.2], "O45": [8.81, 3.63, 7.47], "O46": [6.91, 8.36, 6.22], "O47": [1.99, 10.75, 8.23], "O48": [2.98, 0.13, 0.08], "O49": [5.92, 7.44, 8.49], "O50": [1.88, 10.49, 4.3], "O51": [1.28, 4.69, 0.01], "O52": [6.09, 6.08, 5.01], "O53": [2.08, 4.69, 8.91], "O54": [3.59, 1.15, 6.25], "O55": [0.25, 9.55, 6.5], "O56": [8.29, 6.78, 1.36], "O57": [5.67, 6.51, 10.99], "O58": [0.54, 6.9, 2.2], "O59": [9.47, 4.91, 2.76], "O60": [1.68, 9.13, 0.89], "O61": [0.85, 8.37, 8.78], "O62": [3.99, 8.98, 11.11], "O63": [0.04, 0.26, 2.01], "O64": [6.2, 10.88, 2.12], "O65": [6.89, 9.19, 10.92], "O66": [9.0, 0.02, 10.45], "O67": [-0.01, 2.99, 3.23], "O68": [3.73, 9.89, 2.17], "O69": [4.34, 0.44, 9.05], "O70": [3.47, 6.31, 4.38], "O71": [5.65, 2.29, 1.85], "O72": [9.34, 0.54, 3.49], "O73": [4.63, 0.71, 3.82], "O74": [8.29, 2.04, 1.42], "O75": [6.45, 0.58, 10.73], "O76": [9.64, 4.75, 0.12], "O77": [10.66, 2.08, 0.48], "O78": [7.29, 4.99, 8.88], "O79": [7.94, 7.64, 3.97], "O80": [6.95, 4.37, 0.49], "O81": [-0.22, 7.35, 11.19], "O82": [8.76, 7.52, 8.55], "O83": [-0.18, 3.1, 9.56], "O84": [0.68, 0.74, 10.4], "O85": [4.88, 2.62, 10.56], "O86": [8.56, 9.61, 1.85], "O87": [3.31, 4.0, 6.83], "O88": [7.45, 10.6, 5.13], "O89": [3.81, 4.4, 0.23], "O90": [4.84, 3.52, 4.49], "O91": [6.32, 2.11, 8.43], "O92": [10.36, 9.16, 3.6], "O93": [4.47, 4.92, 8.95], "O94": [2.35, 4.79, 2.47], "O95": [0.8, 5.05, 4.48], "O96": [7.27, 10.08, 8.53], "O97": [6.11, 7.85, 1.74], "Si98": [10.36, 4.15, 3.81], "Si99": [7.41, 10.44, 10.08], "Si100": [6.18, 9.73, 5.6], "Si101": [4.96, 10.42, 3.03], "Si102": [5.49, 1.43, 9.61], "Si103": [7.39, 6.96, 5.29], "Si104": [1.37, 9.35, 7.61], "Si105": [8.31, 0.87, 4.78], "Si106": [9.75, 2.86, 6.38], "Si107": [3.23, 5.19, 7.86], "Si108": [9.76, 10.24, 2.66], "Si109": [2.5, 5.15, 0.87], "Si110": [3.16, 9.81, 0.66], "Si111": [1.21, 7.61, 0.85], "Y112": [5.88, 5.99, 9.34]}}, "gap_in_hse06_ev": 5.76, "gap_in_r2scan_ev": 4.61, "levels": [{"charges": "+1/0", "above_valence_edge_in_hse06_ev": 0.39, "below_conduction_edge_in_hse06_ev": 5.37, "above_valence_edge_in_r2scan_ev": -0.4, "notes_on_hse06": ["Here the spin changes on the atoms beside the Y, and hardly on the Y itself."]}, {"charges": "0/−1", "above_valence_edge_in_hse06_ev": 5.5, "below_conduction_edge_in_hse06_ev": 0.26, "above_valence_edge_in_r2scan_ev": 4.58, "notes_on_hse06": ["Here a carrier lies mainly on the film's atoms beyond the defect's first neighbours at charge −1, in a trap that the film has anyway or that the defect made."]}], "vertical_levels": [{"from_charge": "+1", "to_charge": "0", "above_valence_edge_in_hse06_ev": 2.55, "below_conduction_edge_in_hse06_ev": 3.21}], "states_in_hse06": [{"charge": "+1", "unpaired_electrons": 1, "carriers": "on or beside the defect", "lowest_of_the_charges_tried_at_fermi_levels": "below 0.39 eV", "formation_energy_in_r2scan_ev": -0.49, "correction_included_in_hse06_ev": 0.42, "bonds_of_the_added_Y": "O at 2.11, O at 2.18, O at 2.20, O at 2.28, O at 2.54, O at 2.75 Å", "atoms_with_most_spin": [{"atom": "O49", "spin": 0.91, "from_the_added_atom_angstrom": 2.3, "bonds": "Al at 1.81, Y at 2.28 Å"}], "other_minima": [{"uncorrected_energy_over_this_in_hse06_ev": -0.08, "unpaired_electrons": 1, "carriers": "some trapped elsewhere in the film"}, {"uncorrected_energy_over_this_in_hse06_ev": 0.21, "unpaired_electrons": 1}], "unpaired_electrons_tried_in_either_method": [1], "starts": {"HSE06": 4, "r²SCAN": 10}, "largest_force_ev_per_angstrom": 0.027, "relaxed_positions_of_atoms_that_moved_over_0.15_angstrom": {"Al4": [9.75, 5.76, 1.72], "Al7": [1.0, 3.01, 8.38], "Al13": [10.5, 7.45, 9.29], "Al18": [8.85, 5.97, 7.86], "Al23": [7.38, 8.56, 8.06], "Al24": [7.81, 2.99, 8.51], "Al26": [3.09, 3.61, 10.35], "O31": [9.62, 0.82, 5.35], "O32": [2.35, 2.37, 9.36], "O34": [0.44, 2.07, 7.09], "O37": [8.55, 6.35, 6.21], "O38": [10.27, 5.7, 8.91], "O39": [7.36, 1.86, 4.21], "O40": [5.56, 5.11, 2.33], "O41": [2.48, 6.8, 0.87], "O43": [9.72, 3.43, 5.43], "O45": [8.72, 2.09, 7.42], "O48": [2.81, 0.09, 0.02], "O49": [6.12, 7.35, 8.55], "O51": [1.63, 4.62, -0.34], "O53": [1.46, 4.6, 7.94], "O56": [8.23, 6.56, 1.51], "O58": [0.39, 6.85, 2.29], "O59": [9.43, 4.76, 3.09], "O60": [1.61, 9.15, 1.11], "O65": [6.71, 9.3, 10.85], "O66": [8.89, 0.08, 10.57], "O67": [-0.06, 2.84, 3.32], "O68": [3.73, 10.06, 2.13], "O69": [4.32, 0.6, 9.05], "O72": [9.08, 0.29, 3.0], "O75": [6.37, 0.72, 10.75], "O76": [9.77, 4.71, 0.25], "O78": [7.72, 4.76, 8.4], "O79": [7.95, 7.8, 3.99], "O80": [6.86, 4.41, 0.24], "O82": [8.85, 7.69, 8.55], "O83": [-0.3, 3.2, 9.52], "O84": [0.56, 0.76, 10.3], "O85": [4.61, 2.65, 10.79], "O86": [8.85, 9.24, 1.54], "O87": [3.82, 4.02, 6.89], "O88": [7.32, 10.53, 5.01], "O89": [3.86, 4.52, 0.51], "O91": [6.11, 2.61, 8.72], "O93": [3.68, 4.88, 9.25], "O94": [2.08, 4.77, 2.44], "O95": [0.84, 4.9, 4.59], "Si98": [10.38, 3.94, 4.07], "Si99": [7.31, 10.56, 10.1], "Si102": [5.35, 1.63, 9.74], "Si105": [8.33, 0.62, 4.45], "Si106": [9.88, 2.06, 6.33], "Si107": [2.97, 5.05, 7.75], "Si108": [9.85, 10.11, 2.4], "Si111": [1.08, 7.65, 1.0], "Y112": [5.82, 5.26, 9.39]}}, {"charge": "0", "unpaired_electrons": 0, "lowest_of_the_charges_tried_at_fermi_levels": "above 0.39 eV and below 5.50 eV", "formation_energy_in_r2scan_ev": -0.89, "bonds_of_the_added_Y": "O at 2.08, O at 2.12, O at 2.19, O at 2.22, O at 2.59 Å", "unpaired_electrons_tried_in_either_method": [0], "starts": {"HSE06": 2, "r²SCAN": 11}, "largest_force_ev_per_angstrom": 0.018, "relaxed_positions_of_atoms_that_moved_over_0.15_angstrom": {"Al4": [9.73, 5.75, 1.69], "Al7": [0.99, 3.07, 8.39], "Al13": [10.59, 7.44, 9.16], "Al18": [8.52, 6.12, 8.0], "Al21": [2.26, 0.59, 9.66], "Al23": [7.52, 8.55, 8.03], "Al24": [7.79, 2.87, 8.47], "Al25": [5.41, 8.32, 11.53], "Al26": [3.15, 3.63, 10.28], "O31": [9.67, 0.84, 5.31], "O32": [2.35, 2.39, 9.34], "O34": [0.5, 2.17, 7.04], "O35": [2.2, 2.12, 1.58], "O37": [8.48, 6.35, 6.26], "O38": [10.05, 5.74, 8.94], "O39": [7.38, 1.89, 4.18], "O41": [2.51, 6.77, 0.91], "O43": [9.69, 3.42, 5.41], "O45": [8.8, 1.99, 7.43], "O48": [2.77, 0.07, 0.0], "O49": [6.89, 6.99, 8.49], "O51": [1.59, 4.66, -0.37], "O53": [1.42, 4.72, 8.09], "O56": [8.21, 6.56, 1.5], "O57": [5.55, 6.62, 11.07], "O58": [0.37, 6.84, 2.24], "O59": [9.41, 4.76, 3.07], "O60": [1.62, 9.13, 1.14], "O61": [1.12, 8.33, 8.75], "O62": [3.85, 8.96, 11.18], "O63": [0.1, 0.23, 1.86], "O65": [6.71, 9.29, 10.97], "O67": [-0.08, 2.84, 3.29], "O68": [3.74, 10.11, 2.12], "O69": [4.24, 0.54, 9.09], "O72": [9.08, 0.29, 2.98], "O76": [9.75, 4.69, 0.23], "O78": [7.67, 4.59, 8.39], "O80": [6.86, 4.41, 0.24], "O81": [-0.09, 7.41, 11.11], "O82": [9.14, 7.99, 8.37], "O83": [-0.33, 3.21, 9.51], "O84": [0.55, 0.76, 10.25], "O85": [4.67, 2.66, 10.7], "O86": [8.85, 9.22, 1.56], "O87": [3.63, 4.0, 6.86], "O88": [7.33, 10.57, 4.99], "O89": [3.82, 4.45, 0.49], "O91": [6.13, 2.31, 8.56], "O93": [3.73, 4.91, 9.21], "O94": [2.06, 4.74, 2.42], "O95": [0.81, 4.92, 4.57], "O96": [7.13, 10.13, 8.58], "Si98": [10.36, 3.95, 4.06], "Si102": [5.35, 1.54, 9.7], "Si104": [1.5, 9.28, 7.53], "Si105": [8.35, 0.65, 4.43], "Si106": [9.92, 2.07, 6.31], "Si107": [2.93, 5.11, 7.77], "Si108": [9.85, 10.11, 2.39], "Si111": [1.11, 7.63, 0.96], "Y112": [5.89, 5.4, 9.37]}}, {"charge": "−1", "unpaired_electrons": 1, "carriers": "some trapped elsewhere in the film", "lowest_of_the_charges_tried_at_fermi_levels": "above 5.50 eV", "formation_energy_in_r2scan_ev": 3.69, "correction_included_in_hse06_ev": 0.1, "bonds_of_the_added_Y": "O at 2.08, O at 2.12, O at 2.19, O at 2.21, O at 2.58 Å", "atoms_with_most_spin": [{"atom": "Al6", "spin": 0.57, "from_the_added_atom_angstrom": 4.9, "bonds": "O at 1.74, O at 1.87, O at 1.89 Å"}], "unpaired_electrons_tried_in_either_method": [1], "starts": {"HSE06": 2, "r²SCAN": 10}, "largest_force_ev_per_angstrom": 0.02, "relaxed_positions_of_atoms_that_moved_over_0.15_angstrom": {"Al4": [9.76, 5.74, 1.71], "Al5": [1.71, 2.99, 2.93], "Al6": [3.34, 7.68, 5.87], "Al7": [0.98, 3.1, 8.41], "Al9": [0.96, 9.23, 4.83], "Al13": [10.56, 7.48, 9.21], "Al15": [5.12, 5.21, 4.03], "Al16": [-0.29, 4.8, 10.34], "Al18": [8.53, 6.12, 8.0], "Al20": [1.85, 6.06, 3.93], "Al21": [2.23, 0.64, 9.66], "Al23": [7.49, 8.53, 8.0], "Al24": [7.79, 2.87, 8.5], "Al26": [3.12, 3.66, 10.31], "Al27": [5.84, 2.15, 3.67], "O30": [2.94, 9.19, 6.94], "O31": [9.68, 0.78, 5.37], "O32": [2.33, 2.42, 9.36], "O33": [1.85, 7.66, 4.75], "O34": [0.48, 2.21, 7.04], "O36": [2.59, 2.43, 4.34], "O37": [8.57, 6.37, 6.28], "O38": [10.07, 5.77, 8.94], "O39": [7.44, 1.81, 4.17], "O40": [5.63, 5.02, 2.31], "O41": [2.51, 6.76, 0.96], "O43": [9.64, 3.37, 5.39], "O45": [8.79, 1.98, 7.46], "O47": [1.87, 10.93, 8.09], "O48": [2.77, 0.06, -0.03], "O49": [6.88, 6.96, 8.47], "O50": [2.07, 10.46, 4.42], "O51": [1.62, 4.66, -0.37], "O52": [6.3, 6.03, 4.95], "O53": [1.41, 4.74, 8.12], "O55": [0.36, 9.34, 6.46], "O56": [8.23, 6.52, 1.49], "O58": [0.33, 6.88, 2.25], "O59": [9.42, 4.7, 3.05], "O60": [1.63, 9.12, 1.1], "O61": [1.05, 8.52, 8.89], "O63": [0.12, 0.2, 1.87], "O65": [6.72, 9.28, 10.96], "O67": [-0.06, 2.79, 3.33], "O68": [3.74, 10.13, 2.08], "O69": [4.22, 0.52, 9.06], "O70": [3.53, 5.82, 4.27], "O72": [9.14, 0.22, 3.02], "O76": [9.77, 4.68, 0.24], "O78": [7.7, 4.58, 8.4], "O79": [8.04, 7.76, 4.0], "O80": [6.88, 4.38, 0.21], "O81": [-0.07, 7.35, 11.13], "O82": [9.11, 8.01, 8.42], "O83": [-0.34, 3.23, 9.54], "O84": [0.54, 0.78, 10.28], "O85": [4.64, 2.64, 10.7], "O86": [8.9, 9.18, 1.58], "O87": [3.62, 4.07, 6.85], "O88": [7.34, 10.49, 5.01], "O89": [3.82, 4.44, 0.55], "O90": [5.07, 3.43, 4.55], "O91": [6.12, 2.35, 8.58], "O92": [10.58, 9.2, 3.54], "O93": [3.73, 4.92, 9.22], "O94": [1.94, 4.7, 2.42], "O95": [0.77, 4.92, 4.66], "O96": [7.09, 10.11, 8.56], "Si98": [10.36, 3.92, 4.07], "Si100": [6.05, 9.66, 5.53], "Si102": [5.32, 1.54, 9.69], "Si105": [8.38, 0.56, 4.47], "Si106": [9.9, 2.06, 6.32], "Si107": [2.91, 5.16, 7.78], "Si108": [9.92, 10.05, 2.42], "Si111": [1.1, 7.61, 1.0], "Y112": [5.89, 5.36, 9.35]}}], "notes_on_the_results": {"warnings": ["HSE06 often shares a hole between two O in silica, as at five of our six sites of Al there, where spin resonance finds it on one."]}}